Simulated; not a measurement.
{"formula": "Li2GeO3", "space_group": "Cmc2_1", "property": "point defect", "of": {"defect": "interstitial Li"}, "method": {"name": "r²SCAN supercell at one k-point, searched from several starting structures in PBEsol, corrected for its size, and set against HSE06's band edges", "program": "VASP 6.6.1, with our DFT code for the band edges and the permittivity, and pydefect 0.10.1 for the correction"}, "notes": ["Charges from +1 to −1 were calculated, in a supercell of 72 atoms whose images lie 9.6 Å apart. There, at one mean-value k-point, away from Γ, VASP relaxed seven defect structures with PBEsol, and then, with r²SCAN, the best at each charge that the defect held. A relaxation stops, often at its first step in the second functional, once it is predicted to gain under 4 meV more in the first or 8 meV in the second, and that gain is counted. One that runs out of steps may have up to 50 meV left. The size correction (after Kumagai and Oba) uses a static permittivity of 5.8 to 7.5 by axis.", "Only its likeliest places were calculated, so a lower one may have been missed. Only the nearest neighbours are listed, so longer bonds may be left out. HSE06 often makes so wide a gap too narrow, by a few tenths of an eV or, in the widest, by over 2 eV, so levels may lie further from one edge or both than is given, and one just inside the true gap may be missed. The edges' error also passes into the formation energies of charged states, and of those with a shallow or localised carrier.", "The remaining notes are on the crystal's structure and ground state.", "The gap in r²SCAN is typically 20 to 30% too narrow, by our tests."], "caution": "Some of these results are doubtful; see the notes after them.", "values": {"host_band_gap_eV": 5.67, "stable_charges": [1, 0], "further_charges_may_be_stable": true, "transition_levels": [{"charges": "+1/0", "above_valence_band_eV": null, "below_conduction_band_eV": null}], "formation_energy_with_fermi_level_at_valence_band_top_eV": {"+1": -2.74, "0": null}, "formation_energy_with_fermi_level_in_mid_gap_eV": 0.1, "growth_for_these_energies": {"favours_the_defect": "most", "chemical_potentials_from_elements_at_0_K_eV": {"Li": -1.73}, "in_equilibrium_with": ["elemental Ge", "solid Li₄GeO₄ from the Materials Project"]}, "opposite_growth": {"chemical_potentials_from_elements_at_0_K_eV": {"Li": -3.1}, "in_equilibrium_with": ["O₂ gas at 1000 K and 1 bar", "solid Li₄Ge₅O₁₂ from the Materials Project"], "adds_to_formation_energy_eV": 1.37}, "unpaired_electrons": {"+1": 0, "0": 1}}, "structure": {"cell": {"a": 9.583, "b": 5.449, "c": 4.852}, "sites": [["Li", "8b", 0.1755, 0.158, 0], ["Ge", "4a", 0, 0.3209, 0.4912], ["O", "4a", 0, 0.3655, 0.8621], ["O", "8b", 0.1532, 0.1813, 0.3974]], "relaxed_in": "r²SCAN", "starting_structure": "a measured one from the Crystallography Open Database"}, "ground_state": {"method": "r²SCAN", "program": "our DFT code", "energy_above_hull_meV_per_atom": 5, "magnetic_order": "none"}, "notes_on_the_results": {"notes": ["Aligned by the mean electrostatic potential, HSE06's valence-band top lies 0.84 eV below r²SCAN's, and its conduction-band bottom 0.35 eV above r²SCAN's, whose gap is 4.48 eV with the supercell's settings. Unless it is said below, a deep level stays put while those edges move, so its depth changes by that edge's shift.", "It isn't known whether the defect can turn negative.", "At a charge of +1, it has 4 O at 1.82 to 2.21 Å and 1 Li at 2.17 Å, and one Li atom has moved 0.8 Å away from it. At a charge of 0 the defect has the localised electron. 34% of its orbital is on one Ge, with 52% in all on four O nearby. The Ge's 4 bonds to O, of 1.72 to 1.84 Å, lengthen by between 0.06 and 0.39 Å.", "From its element at 0 K, whatever else that would form, it costs 1.73 eV less.", "The following capture's numbers are only for information, and aren't settled, since the energy of one of its two charges isn't. At a charge of 0 the defect can capture a hole from the valence-band top, which frees 4.78 eV. The atoms then move, by 2.8 amu^½ Å in mass-weighted distance, and give 2.14 eV to phonons, so the emission peaks at 2.64 eV. Of that relaxation, 0.39 eV is the correction for the cell's size, mostly for the ions' polarisation beyond it. The motion and its forces are only those within the cell. By the forces that set off that motion, the phonons' mean energy is 58 meV, and so the Huang–Rhys factor is 37. That makes the band 0.83 eV wide at half its height in the cold, and 0.92 eV at 300 K. The two states' parabolas cross 0.81 eV up, which is the classical barrier to capture without light. Any error in HSE06's gap passes into these energies.", "At a charge of 0 the electron is loosely trapped. In our tests such ones came out up to 1.1 eV deeper than in HSE06, so that charge's energy and levels aren't settled.", "These numbers aren't settled, and are only for information. With the Fermi level at the valence-band top, the formation energy came out at 2.04 eV at a charge of 0. A localised carrier's energy is from an orbital of the distorted cell without it, and moves with its band edge from r²SCAN to HSE06. Counted from the valence-band top, the runs put the level (+1/0) at 4.78 eV.", "O₂ is taken as no richer than at 1000 K and 1 bar, and all else is at 0 K. With the Fermi level less than 2.74 eV above the valence-band top its energy is below zero, so it would form until it had pushed the Fermi level back.", "The remaining notes are on the crystal's structure and ground state.", "The crystal lies 5 meV per atom above another structure of this formula, one built by analogy with a form of Li₂SnO₃, in space group C2/c."], "on_the_method": {"known_error": "This sort of defect wasn't checked systematically, but donors' levels deeper than 0.1 eV were 0.4 eV from measured ones on average, and anion vacancies' 0.6 eV; formation energies were 0.5 eV off for Schottky and Frenkel pairs, nearly all in halides, and a like calculation of neutral oxygen vacancies was 0.8 eV off."}}, "run_times": {"this_property": ["Our DFT code, r²SCAN single point (12 atoms, 96 k-points): 5 s on 4 vCPUs (Intel Xeon 6975P-C).", "Our DFT code, HSE06 single point with band energies (12 atoms, 48 k-points, bands at 3 k-points): 31 s on 16 vCPUs (AMD EPYC).", "Our DFT code, r²SCAN single point with band energies (12 atoms, 162 k-points, bands at 4 k-points): 13 s on 4 vCPUs (AMD EPYC).", "Our DFT code, r²SCAN DFPT Γ-point phonons, permittivity and Born charges with their ground state (12 atoms, 96 k-points, further k-points of its own for the field's response): 35 s on 4 vCPUs (AMD EPYC 9R45).", "pydefect, finite-size charge corrections, 13 runs: 2 to 3 s each on 4 vCPUs, summing to 31 s.", "Its runs, timed or not, include those on the perfect crystal, and any on an element, but not those behind its hull of competing phases."]}}